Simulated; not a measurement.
{"material": "VPd₂ on GaSb(110)", "family": "metallic compounds on III–V and II–VI semiconductors", "design": {"semiconductor": "GaSb", "face": "(110)", "contact": "VPd2"}, "name": "VPd₂ on GaSb(110)", "semiconductor": "GaSb", "semiconductor_face": "(110)", "contact": "VPd2", "contact_structure": "relaxed from COD 1523676", "contact_space_group": "Immm", "spin": "none, so any magnetic order is left out", "terminating_element": null, "segregated_element": null, "method": "Periodic cells of alternating semiconductor and contact, each with two interfaces and its own orientation of the contact, which takes the strain. The learned potential PET-MAD chose each cell's endings and arrangement. Our DFT code then relaxed all but the semiconductor's middle in r²SCAN (PAW, 480 eV). A barrier joins r²SCAN's Fermi level to the bulk's HSE06 band edges through the electrostatic potential in that middle, with spin–orbit coupling in the valence edge. It and the interface energy are means of the cell's two interfaces. The interface energy is against the bulk semiconductor and the strained contact, whose strain energy is the learned potential's, at the chemical potentials given, which are in the middle of any range that is left free, and against the pure element for any added atoms. That with no reservoir has each cell at the potentials that favour it least, of those that the two crystals allow. A relaxation has settled once its forces are under 0.12 eV/Å and the next step promises under 0.03 eV, or once they are under 0.35 eV/Å and two steps have gained under 0.03 eV.", "check_against_measurements": {"summary": "This method failed its comparison with measurements on such contacts. Against 47 published barriers of cleanly laid contacts on III–V crystals, nearly all pure metals and two on an antimony-covered face, it was 0.30 eV off (root mean square), and 0.19 eV too low on average. The difference between two contacts on one crystal was 0.22 eV off, which is worse than the 0.17 eV of predicting none, though the difference between two semiconductors under one metal did beat that. These compounds, the ordered alloys and interface energies are unchecked. So these values are this method's, and aren't known to be a real contact's.", "properties": {}}, "notes": ["every interface is clean and at 0 K; the search lets the outer 3 to 4 Å of each crystal mix, which for a reactive metal can take up most or all of the contact, as that may be only 11 Å thick", "the search is short and can miss the lowest arrangement, and the barriers have no image lowering or band bending", "the k-mesh is shifted to leave out the zone's centre, so states at a band's very edge aren't sampled; a negative barrier means that the Fermi level lies in the band, and its size is rough", "VASP supplied the band edges' small steps from the k-mesh to the true extrema, and the spin–orbit shift"], "caution": "Some of these results are doubtful; see the notes after them.", "electron_barrier_eV": 0.4, "hole_barrier_eV": 0.14, "hse06_band_gap_eV": 0.54, "interface_energy_J_per_m2": -0.22, "interface_energy_with_no_reservoir_J_per_m2": 0.19, "values_are": "means over the cells", "cells_without_a_result": 0, "barrier_standard_error_eV": 0.1, "barrier_standard_error_is": "from the 0.14 eV by which such a contact's cells usually scatter", "chemical_potentials_against_the_elements_eV": {"Ga": -0.23, "Sb": -0.23, "V": -0.42, "Pd": -0.21}, "cells": [{"contact_face": "(001)", "contact_strains_percent": [-0.4, -2.3], "area_angstrom2": 79.8, "formula": "Ga39Pd65Sb40V24", "electron_barrier_eV": 0.44, "hole_barrier_eV": 0.1, "interface_energy_J_per_m2": -0.14, "depth_of_the_deepest_atom_whose_bonding_differs_from_the_bulks_angstrom": 4.4, "k_mesh": [4, 4, 1], "largest_force_eV_per_angstrom": 0.071, "relaxation_settled": true, "thickest_mixed_layer_angstrom": 4.2, "contact_atoms": 89, "contact_atoms_over_3.6_angstrom_from_the_semiconductors": 41, "structure_from_the_learned_potential": {"lattice_angstrom": [[4.336, 6.132, 0.0], [-8.672, 6.132, 0.0], [0.789, 0.903, 42.337]], "species": ["V", "V", "V", "V", "V", "V", "V", "V", "Pd", "Pd", "Pd", "Pd", "Pd", "Pd", "Pd", "Pd", "Sb", "Ga", "Sb", "Sb", "Ga", "Ga", "Pd", "Pd", "Pd", "Pd", "Pd", "Pd", "Ga", "Pd", "Ga", "Sb", "Ga", "Pd", "Sb", "Sb", "Sb", "Sb", "Ga", "Ga", "Sb", "Ga", "Sb", "Sb", "Sb", "Ga", "Ga", "Ga", "Sb", "Sb", "Sb", "Ga", "Ga", "Ga", "Sb", "Sb", "Sb", "Ga", "Ga", "Ga", "Sb", "Sb", "Sb", "Ga", "Ga", "Ga", "Sb", "Sb", "Sb", "Ga", "Ga", "Ga", "Sb", "Sb", "Sb", "Ga", "Ga", "Ga", "Sb", "Sb", "Ga", "Ga", "Ga", "Sb", "Ga", "Ga", "Ga", "Sb", "Sb", "Sb", "Sb", "Pd", "Sb", "Sb", "Pd", "Pd", "Ga", "Pd", "Sb", "Ga", "Sb", "Pd", "Pd", "Pd", "Pd", "Pd", "Ga", "Ga", "Sb", "Sb", "Ga", "Ga", "Pd", "Pd", "Pd", "Pd", "Pd", "Pd", "Pd", "Pd", "V", "V", "V", "V", "V", "V", "V", "V", "Pd", "Pd", "Pd", "Pd", "Pd", "Pd", "Pd", "Pd", "Pd", "Pd", "Pd", "Pd", "Pd", "Pd", "Pd", "Pd", "V", "V", "V", "V", "V", "V", "V", "V", "Pd", "Pd", "Pd", "Pd", "Pd", "Pd", "Pd", "Pd", "Pd", "Pd", "Pd", "Pd", "Pd", "Pd", "Pd", "Pd"], "cartesian_positions_angstrom": [[-6.214, 7.296, -15.992], [-4.002, 5.695, -16.031], [0.156, 7.373, -15.952], [2.567, 5.661, -15.888], [0.152, 2.779, -15.885], [-1.965, 8.869, -15.768], [-1.853, 4.202, -15.812], [-4.034, 10.35, -15.528], [-4.097, 3.452, -14.52], [0.432, 5.337, -14.381], [-6.413, 9.346, -14.341], [-4.2, 7.702, -14.329], [-2.178, 1.556, -14.24], [-8.238, 6.783, -14.376], [-5.969, 5.372, -14.278], [-1.075, 7.482, -13.541], [-2.776, 5.523, -13.545], [2.935, 5.36, -13.202], [-2.774, 9.47, -12.95], [-0.354, 3.17, -13.036], [-6.22, 7.501, -12.617], [-3.647, 2.598, -12.217], [1.071, 6.369, -11.688], [-0.19, 0.834, -11.69], [2.013, 3.704, -11.463], [-6.566, 5.41, -11.366], [-3.985, 6.7, -11.446], [-2.314, 4.364, -11.025], [-1.444, 6.825, -10.94], [-2.59, 8.961, -10.109], [-5.221, 8.305, -10.044], [-4.474, 11.058, -10.002], [-1.59, 2.085, -10.137], [0.255, 8.305, -9.709], [-4.664, 4.74, -9.727], [0.11, 4.656, -9.783], [-2.222, 7.779, -7.728], [-6.518, 7.734, -7.673], [-0.083, 6.156, -7.569], [4.301, 6.139, -7.593], [2.11, 7.668, -7.55], [-4.388, 6.192, -7.479], [-4.336, 4.599, -5.42], [-4.336, 10.731, -5.42], [0.0, 4.599, -5.42], [-2.168, 9.198, -5.42], [-6.504, 9.198, -5.42], [-2.168, 3.066, -5.42], [-2.168, 7.665, -3.252], [-6.504, 7.665, -3.252], [-2.168, 1.533, -3.252], [-4.336, 6.132, -3.252], [-4.336, 12.264, -3.252], [0.0, 6.132, -3.252], [-4.336, 4.599, -1.084], [-4.336, 10.731, -1.084], [0.0, 4.599, -1.084], [-2.168, 9.198, -1.084], [-6.504, 9.198, -1.084], [-2.168, 3.066, -1.084], [-2.168, 7.665, 1.084], [-6.504, 7.665, 1.084], [-2.168, 1.533, 1.084], [-4.336, 6.132, 1.084], [4.336, 6.132, 1.084], [0.0, 6.132, 1.084], [-4.336, 4.599, 3.252], [-4.336, 10.731, 3.252], [0.0, 4.599, 3.252], [-2.168, 9.198, 3.252], [-6.504, 9.198, 3.252], [-2.168, 3.066, 3.252], [-2.168, 7.665, 5.42], [-6.504, 7.665, 5.42], [-2.168, 1.533, 5.42], [-4.336, 6.132, 5.42], [4.336, 6.132, 5.42], [0.0, 6.132, 5.42], [-4.343, 10.658, 7.478], [-0.015, 4.539, 7.551], [-2.106, 9.243, 7.598], [-6.506, 9.142, 7.619], [-2.211, 3.056, 7.634], [-4.306, 4.696, 7.671], [-0.058, 6.31, 9.471], [4.248, 6.058, 9.589], [-4.16, 6.249, 9.938], [2.164, 7.643, 9.861], [-6.598, 7.576, 9.844], [-2.077, 7.95, 9.93], [-4.491, 10.04, 11.264], [1.522, 3.333, 11.658], [-3.39, 4.224, 11.795], [-0.388, 5.171, 11.893], [-1.178, 8.861, 12.354], [-5.304, 7.454, 12.355], [-6.378, 5.078, 12.356], [1.594, 7.739, 12.544], [-0.181, 2.022, 13.115], [-2.91, 7.368, 13.301], [2.462, 5.255, 13.316], [-3.88, 9.742, 13.855], [-1.913, 3.928, 14.13], [-4.354, 5.41, 14.025], [-0.601, 6.519, 14.133], [-7.248, 6.395, 14.293], [-5.438, 8.012, 14.959], [1.045, 8.16, 15.056], [-1.828, 10.134, 15.55], [0.331, 4.128, 15.594], [-2.522, 6.072, 15.759], [3.85, 6.178, 15.85], [2.976, 3.968, 16.616], [-3.545, 8.485, 16.659], [-3.536, 4.01, 16.703], [-1.355, 2.43, 16.768], [1.27, 1.62, 16.78], [-0.9, 7.722, 16.75], [1.357, 6.232, 16.791], [-5.206, 6.177, 16.764], [-3.273, 11.252, 18.053], [-1.093, 5.114, 18.072], [0.921, 3.712, 18.315], [-1.274, 9.834, 18.308], [-3.129, 6.547, 18.32], [-5.448, 8.193, 18.416], [3.385, 6.559, 18.386], [1.045, 8.208, 18.444], [-3.291, 8.954, 19.5], [-5.443, 5.91, 19.527], [3.216, 4.341, 19.517], [1.081, 1.319, 19.55], [1.065, 5.912, 19.551], [-1.11, 2.83, 19.543], [-1.1, 7.439, 19.525], [-3.285, 4.35, 19.515], [-5.438, 8.2, 21.062], [-3.283, 11.262, 21.016], [1.065, 3.601, 21.056], [3.228, 6.667, 21.056], [-1.112, 5.134, 21.02], [1.061, 8.201, 21.05], [-3.28, 6.67, 21.022], [-1.11, 9.728, 21.028], [1.062, 1.296, 22.389], [3.225, 4.366, 22.396], [-1.1, 2.835, 22.388], [1.06, 5.887, 22.385], [-3.279, 4.375, 22.359], [-1.116, 7.423, 22.367], [-5.458, 5.887, 22.372], [-3.275, 8.977, 22.371], [-5.44, 8.194, 23.735], [-3.28, 11.269, 23.72], [1.057, 3.595, 23.75], [3.232, 6.669, 23.728], [-1.105, 5.135, 23.726], [1.058, 8.193, 23.696], [-3.289, 6.681, 23.698], [-1.115, 9.726, 23.706], [1.064, 1.293, 25.243], [3.236, 4.37, 25.245], [-1.142, 2.796, 25.266], [1.081, 5.935, 25.226], [-3.286, 4.357, 25.128], [-1.104, 7.445, 25.217], [-5.475, 5.86, 25.273], [-3.252, 9.009, 25.263]]}, "structure_relaxed_in_r2scan": {"lattice_angstrom": [[4.336, 6.132, 0.0], [-8.672, 6.132, 0.0], [0.743, 0.935, 42.334]], "species": ["V", "V", "V", "V", "V", "V", "V", "V", "Pd", "Pd", "Pd", "Pd", "Pd", "Pd", "Pd", "Pd", "Sb", "Ga", "Sb", "Sb", "Ga", "Ga", "Pd", "Pd", "Pd", "Pd", "Pd", "Pd", "Ga", "Pd", "Ga", "Sb", "Ga", "Pd", "Sb", "Sb", "Sb", "Sb", "Ga", "Ga", "Sb", "Ga", "Sb", "Sb", "Sb", "Ga", "Ga", "Ga", "Sb", "Sb", "Sb", "Ga", "Ga", "Ga", "Sb", "Sb", "Sb", "Ga", "Ga", "Ga", "Sb", "Sb", "Sb", "Ga", "Ga", "Ga", "Sb", "Sb", "Sb", "Ga", "Ga", "Ga", "Sb", "Sb", "Sb", "Ga", "Ga", "Ga", "Sb", "Sb", "Ga", "Ga", "Ga", "Sb", "Ga", "Ga", "Ga", "Sb", "Sb", "Sb", "Sb", "Pd", "Sb", "Sb", "Pd", "Pd", "Ga", "Pd", "Sb", "Ga", "Sb", "Pd", "Pd", "Pd", "Pd", "Pd", "Ga", "Ga", "Sb", "Sb", "Ga", "Ga", "Pd", "Pd", "Pd", "Pd", "Pd", "Pd", "Pd", "Pd", "V", "V", "V", "V", "V", "V", "V", "V", "Pd", "Pd", "Pd", "Pd", "Pd", "Pd", "Pd", "Pd", "Pd", "Pd", "Pd", "Pd", "Pd", "Pd", "Pd", "Pd", "V", "V", "V", "V", "V", "V", "V", "V", "Pd", "Pd", "Pd", "Pd", "Pd", "Pd", "Pd", "Pd", "Pd", "Pd", "Pd", "Pd", "Pd", "Pd", "Pd", "Pd"], "cartesian_positions_angstrom": [[-6.196, 7.266, -15.937], [-3.99, 5.707, -16.004], [0.184, 7.336, -15.932], [2.578, 5.652, -15.886], [0.276, 2.699, -15.886], [-1.846, 8.778, -15.777], [-1.806, 4.186, -15.798], [-4.017, 10.327, -15.597], [-3.995, 3.479, -14.477], [0.435, 5.319, -14.365], [-6.271, 9.454, -14.388], [-4.148, 7.716, -14.35], [-2.191, 1.496, -14.187], [-8.294, 6.614, -14.362], [-6.005, 5.248, -14.33], [-0.886, 7.491, -13.471], [-2.675, 5.578, -13.53], [2.872, 5.398, -13.078], [-2.683, 9.328, -12.905], [-0.217, 3.037, -13.231], [-6.256, 7.484, -12.763], [-3.502, 2.638, -12.161], [1.04, 6.367, -11.616], [-0.269, 0.949, -11.612], [1.868, 3.64, -11.528], [-6.698, 5.394, -11.501], [-4.116, 6.798, -11.501], [-2.487, 4.532, -10.901], [-1.482, 6.86, -10.903], [-2.629, 8.964, -10.07], [-5.268, 8.394, -10.044], [-4.54, 11.097, -10.014], [-1.575, 2.32, -10.034], [0.223, 8.386, -9.73], [-4.859, 4.807, -9.753], [0.035, 4.63, -9.78], [-2.257, 7.763, -7.702], [-6.528, 7.737, -7.682], [-0.11, 6.14, -7.582], [4.285, 6.125, -7.594], [2.096, 7.649, -7.54], [-4.417, 6.174, -7.489], [-4.336, 4.599, -5.42], [-4.336, 10.731, -5.42], [0.0, 4.599, -5.42], [-2.168, 9.198, -5.42], [-6.504, 9.198, -5.42], [-2.168, 3.066, -5.42], [-2.168, 7.665, -3.252], [-6.504, 7.665, -3.252], [-2.168, 1.533, -3.252], [-4.336, 6.132, -3.252], [-4.336, 12.264, -3.252], [0.0, 6.132, -3.252], [-4.336, 4.599, -1.084], [-4.336, 10.731, -1.084], [0.0, 4.599, -1.084], [-2.168, 9.198, -1.084], [-6.504, 9.198, -1.084], [-2.168, 3.066, -1.084], [-2.168, 7.665, 1.084], [-6.504, 7.665, 1.084], [-2.168, 1.533, 1.084], [-4.336, 6.132, 1.084], [4.336, 6.132, 1.084], [0.0, 6.132, 1.084], [-4.336, 4.599, 3.252], [-4.336, 10.731, 3.252], [0.0, 4.599, 3.252], [-2.168, 9.198, 3.252], [-6.504, 9.198, 3.252], [-2.168, 3.066, 3.252], [-2.168, 7.665, 5.42], [-6.504, 7.665, 5.42], [-2.168, 1.533, 5.42], [-4.336, 6.132, 5.42], [4.336, 6.132, 5.42], [0.0, 6.132, 5.42], [-4.333, 10.681, 7.498], [-0.01, 4.518, 7.531], [-2.133, 9.227, 7.58], [-6.489, 9.145, 7.625], [-2.2, 3.024, 7.644], [-4.313, 4.643, 7.618], [-0.065, 6.248, 9.483], [4.283, 6.088, 9.614], [-4.154, 6.213, 9.808], [2.142, 7.626, 9.874], [-6.537, 7.576, 9.849], [-2.09, 7.897, 9.867], [-4.409, 10.125, 11.372], [1.568, 3.407, 11.626], [-3.418, 4.278, 11.774], [-0.408, 5.162, 11.917], [-1.239, 8.909, 12.217], [-5.309, 7.626, 12.454], [-6.317, 5.199, 12.283], [1.564, 7.811, 12.549], [-0.184, 2.084, 13.05], [-2.906, 7.477, 13.335], [2.434, 5.339, 13.351], [-3.953, 9.802, 13.998], [-1.903, 3.964, 14.141], [-4.373, 5.499, 14.013], [-0.633, 6.576, 14.135], [-7.247, 6.431, 14.266], [-5.453, 8.028, 15.031], [1.055, 8.168, 15.06], [-1.798, 10.145, 15.586], [0.401, 4.064, 15.586], [-2.546, 6.076, 15.748], [3.849, 6.16, 15.824], [2.99, 3.97, 16.685], [-3.53, 8.507, 16.686], [-3.535, 4.01, 16.694], [-1.352, 2.43, 16.742], [1.262, 1.597, 16.8], [-0.913, 7.679, 16.773], [1.34, 6.221, 16.755], [-5.191, 6.186, 16.768], [-3.288, 11.258, 18.059], [-1.073, 5.109, 18.041], [0.928, 3.686, 18.344], [-1.258, 9.816, 18.334], [-3.143, 6.569, 18.352], [-5.439, 8.183, 18.43], [3.374, 6.554, 18.367], [1.058, 8.191, 18.409], [-3.283, 8.956, 19.51], [-5.444, 5.891, 19.528], [3.225, 4.34, 19.518], [1.07, 1.298, 19.556], [1.068, 5.894, 19.531], [-1.112, 2.82, 19.529], [-1.102, 7.429, 19.524], [-3.28, 4.345, 19.491], [-5.44, 8.193, 21.062], [-3.283, 11.252, 21.024], [1.066, 3.59, 21.049], [3.221, 6.659, 21.049], [-1.113, 5.12, 21.016], [1.063, 8.194, 21.032], [-3.282, 6.665, 21.014], [-1.103, 9.717, 21.023], [1.061, 1.29, 22.397], [3.223, 4.364, 22.394], [-1.094, 2.821, 22.389], [1.053, 5.886, 22.388], [-3.278, 4.371, 22.36], [-1.117, 7.417, 22.368], [-5.458, 5.882, 22.377], [-3.269, 8.972, 22.382], [-5.438, 8.188, 23.759], [-3.275, 11.258, 23.72], [1.054, 3.583, 23.746], [3.231, 6.666, 23.748], [-1.112, 5.122, 23.725], [1.065, 8.192, 23.709], [-3.294, 6.677, 23.711], [-1.106, 9.718, 23.714], [1.057, 1.278, 25.245], [3.243, 4.369, 25.228], [-1.131, 2.813, 25.298], [1.059, 5.908, 25.223], [-3.282, 4.367, 25.158], [-1.116, 7.426, 25.211], [-5.479, 5.843, 25.269], [-3.243, 9.003, 25.264]]}}, {"contact_face": "(001)", "contact_strains_percent": [-1.9, -3.8], "area_angstrom2": 106.4, "formula": "Ga52Pd89Sb48V33", "electron_barrier_eV": 0.36, "hole_barrier_eV": 0.18, "interface_energy_J_per_m2": -0.3, "depth_of_the_deepest_atom_whose_bonding_differs_from_the_bulks_angstrom": 4.4, "k_mesh": [4, 2, 1], "largest_force_eV_per_angstrom": 0.05, "relaxation_settled": true, "thickest_mixed_layer_angstrom": 5.5, "contact_atoms": 122, "contact_atoms_over_3.6_angstrom_from_the_semiconductors": 53, "structure_from_the_learned_potential": {"lattice_angstrom": [[8.672, 0.0, 0.0], [0.0, 12.264, 0.0], [-1.404, 3.268, 41.282]], "species": ["V", "V", "V", "V", "V", "V", "V", "V", "V", "V", "V", "Pd", "Pd", "Pd", "Pd", "Pd", "Pd", "Pd", "Pd", "Pd", "Pd", "Sb", "Pd", "Ga", "Sb", "Ga", "Ga", "Ga", "Pd", "Ga", "Pd", "Pd", "Pd", "Pd", "Pd", "Pd", "Pd", "Pd", "Pd", "Ga", "Ga", "Sb", "Sb", "Sb", "Ga", "Sb", "Pd", "Pd", "Sb", "Sb", "Sb", "Ga", "Ga", "Sb", "Ga", "Ga", "Sb", "Sb", "Sb", "Sb", "Ga", "Ga", "Ga", "Ga", "Sb", "Sb", "Sb", "Sb", "Ga", "Ga", "Ga", "Ga", "Sb", "Sb", "Sb", "Sb", "Ga", "Ga", "Ga", "Ga", "Sb", "Sb", "Sb", "Sb", "Ga", "Ga", "Ga", "Ga", "Sb", "Sb", "Sb", "Sb", "Ga", "Ga", "Ga", "Ga", "Sb", "Sb", "Sb", "Sb", "Ga", "Ga", "Ga", "Ga", "Ga", "Ga", "Sb", "Sb", "Sb", "Ga", "Ga", "Sb", "Sb", "Ga", "Sb", "Sb", "Ga", "Sb", "Pd", "Ga", "Ga", "Sb", "Pd", "Pd", "Ga", "Pd", "Pd", "Sb", "Ga", "Pd", "Pd", "Ga", "Pd", "Sb", "Sb", "Sb", "Ga", "Pd", "Pd", "Pd", "Ga", "Pd", "Sb", "Ga", "Pd", "Pd", "Pd", "Pd", "Pd", "Ga", "Pd", "Pd", "Pd", "Pd", "Ga", "Pd", "V", "V", "V", "V", "V", "V", "V", "V", "V", "V", "V", "Pd", "Pd", "Pd", "Pd", "Pd", "Pd", "Pd", "Pd", "Pd", "Pd", "Pd", "Pd", "Pd", "Pd", "Pd", "Pd", "Pd", "Pd", "Pd", "Pd", "Pd", "Pd", "V", "V", "V", "V", "V", "V", "V", "V", "V", "V", "V", "Pd", "Pd", "Pd", "Pd", "Pd", "Pd", "Pd", "Pd", "Pd", "Pd", "Pd", "Pd", "Pd", "Pd", "Pd", "Pd", "Pd", "Pd", "Pd", "Pd", "Pd", "Pd"], "cartesian_positions_angstrom": [[2.185, 10.486, -15.905], [4.556, 9.383, -15.889], [7.649, 3.76, -15.782], [1.341, 2.586, -15.74], [8.306, 11.619, -15.776], [7.095, 8.209, -15.699], [5.304, 4.966, -15.648], [3.674, 1.564, -15.599], [0.644, 7.175, -15.59], [3.037, 6.114, -15.496], [6.029, 0.433, -15.488], [1.528, 0.122, -14.304], [4.016, 11.395, -14.272], [2.768, 8.557, -14.247], [7.969, 1.581, -14.202], [5.654, 2.817, -14.183], [6.405, 10.229, -14.206], [0.356, 9.594, -14.181], [7.42, 5.873, -14.124], [3.161, 3.878, -14.112], [5.211, 7.477, -14.146], [0.58, 3.931, -13.552], [1.525, 6.35, -13.324], [4.973, 5.249, -12.993], [3.297, 1.378, -12.816], [8.111, 11.606, -12.929], [7.418, 8.134, -12.789], [4.472, 9.487, -12.618], [5.884, 0.55, -12.368], [1.51, 8.543, -11.986], [2.295, 11.029, -11.967], [7.31, 3.815, -11.886], [3.661, 7.188, -11.656], [4.647, 3.194, -11.548], [0.072, 1.214, -11.424], [2.109, 4.542, -11.283], [6.551, 10.268, -11.291], [6.335, 6.393, -11.25], [8.316, 8.269, -10.377], [6.626, 2.007, -10.367], [1.896, 2.356, -10.172], [4.347, 11.328, -10.173], [8.629, 5.54, -10.214], [0.271, 11.014, -10.054], [5.24, 8.422, -10.073], [4.252, 5.178, -9.901], [2.526, 9.291, -9.826], [4.253, 1.721, -9.313], [2.146, 7.816, -7.688], [6.484, 7.789, -7.667], [6.622, 1.548, -7.634], [0.057, 12.176, -7.632], [8.667, 6.193, -7.606], [2.181, 1.506, -7.529], [4.448, 12.231, -7.526], [4.301, 6.294, -7.413], [0.0, 10.731, -5.42], [0.0, 4.599, -5.42], [4.336, 10.731, -5.42], [4.336, 4.599, -5.42], [2.168, 3.066, -5.42], [2.168, 9.198, -5.42], [6.504, 3.066, -5.42], [6.504, 9.198, -5.42], [2.168, 1.533, -3.252], [2.168, 7.665, -3.252], [6.504, 1.533, -3.252], [6.504, 7.665, -3.252], [4.336, 6.132, -3.252], [4.336, 0.0, -3.252], [0.0, 6.132, -3.252], [0.0, 0.0, -3.252], [4.336, 4.599, -1.084], [4.336, 10.731, -1.084], [0.0, 4.599, -1.084], [0.0, 10.731, -1.084], [6.504, 9.198, -1.084], [6.504, 3.066, -1.084], [2.168, 9.198, -1.084], [2.168, 3.066, -1.084], [6.504, 7.665, 1.084], [6.504, 1.533, 1.084], [2.168, 7.665, 1.084], [2.168, 1.533, 1.084], [0.0, 0.0, 1.084], [0.0, 6.132, 1.084], [4.336, 0.0, 1.084], [4.336, 6.132, 1.084], [0.0, 10.731, 3.252], [0.0, 4.599, 3.252], [4.336, 10.731, 3.252], [4.336, 4.599, 3.252], [2.168, 3.066, 3.252], [2.168, 9.198, 3.252], [6.504, 3.066, 3.252], [6.504, 9.198, 3.252], [2.168, 1.533, 5.42], [2.168, 7.665, 5.42], [6.504, 1.533, 5.42], [6.504, 7.665, 5.42], [4.336, 6.132, 5.42], [4.336, 0.0, 5.42], [0.0, 6.132, 5.42], [0.0, 0.0, 5.42], [6.465, 3.093, 7.483], [2.13, 3.088, 7.554], [4.315, 4.613, 7.595], [0.035, 10.825, 7.612], [4.341, 10.663, 7.628], [6.596, 9.22, 7.618], [2.127, 9.152, 7.668], [8.633, 4.609, 7.7], [1.46, 7.005, 9.295], [4.358, 0.04, 9.707], [6.426, 1.659, 9.69], [2.209, 1.665, 9.77], [0.041, 12.251, 9.929], [7.403, 7.982, 9.946], [3.0, 8.988, 10.232], [4.593, 5.009, 10.254], [7.881, 4.478, 10.489], [0.704, 9.836, 11.206], [8.641, 2.144, 11.31], [2.7, 6.115, 11.442], [1.701, 3.876, 11.647], [5.898, 3.415, 11.65], [6.554, 6.239, 11.718], [4.618, 10.674, 11.728], [4.591, 7.85, 11.765], [6.874, 9.083, 12.47], [0.153, 11.858, 12.743], [4.562, 5.205, 13.069], [8.118, 4.273, 13.279], [3.24, 2.072, 13.275], [6.909, 1.523, 13.32], [0.58, 6.695, 13.293], [2.603, 11.531, 13.573], [1.106, 9.331, 13.835], [2.273, 4.654, 14.006], [5.421, 11.646, 14.053], [6.35, 7.058, 14.171], [0.685, 1.827, 14.335], [3.563, 8.323, 14.353], [7.645, 10.456, 14.498], [5.305, 3.32, 14.547], [4.378, 5.909, 15.63], [5.806, 9.213, 15.657], [1.075, 11.592, 15.686], [8.147, 7.94, 15.726], [0.478, 3.892, 15.714], [6.952, 5.101, 15.78], [7.341, 0.461, 15.793], [1.866, 6.868, 15.767], [3.51, 10.583, 15.791], [4.956, 1.232, 15.853], [2.834, 2.598, 15.871], [1.512, 9.28, 17.021], [7.081, 2.688, 17.133], [0.74, 1.518, 17.154], [4.84, 3.752, 17.176], [7.837, 10.361, 17.183], [3.867, 8.173, 17.168], [2.413, 4.836, 17.266], [5.495, 11.43, 17.256], [6.199, 7.1, 17.265], [3.019, 0.373, 17.34], [0.068, 5.921, 17.392], [1.978, 7.125, 18.528], [3.467, 10.349, 18.519], [1.105, 11.471, 18.482], [2.763, 2.627, 18.553], [4.327, 5.963, 18.51], [5.857, 9.266, 18.523], [5.111, 1.501, 18.499], [6.708, 4.869, 18.558], [8.254, 8.188, 18.497], [7.454, 0.375, 18.493], [0.387, 3.702, 18.545], [3.918, 8.17, 20.102], [5.467, 11.511, 20.036], [3.116, 0.353, 20.026], [4.72, 3.738, 20.05], [6.296, 7.078, 20.079], [7.828, 10.396, 20.047], [7.074, 2.601, 20.034], [0.002, 5.981, 20.083], [1.53, 9.285, 20.083], [0.764, 1.463, 20.021], [2.355, 4.87, 20.053], [5.867, 9.294, 21.433], [7.457, 0.364, 21.362], [5.083, 1.485, 21.367], [6.697, 4.835, 21.416], [8.239, 8.188, 21.445], [1.147, 11.502, 21.388], [0.373, 3.722, 21.388], [1.954, 7.072, 21.444], [3.514, 10.396, 21.424], [2.726, 2.621, 21.374], [4.331, 5.947, 21.434], [3.917, 8.158, 22.82], [5.489, 11.527, 22.755], [3.118, 0.379, 22.731], [4.695, 3.717, 22.733], [6.284, 7.07, 22.802], [7.853, 10.4, 22.753], [7.061, 2.585, 22.725], [-0.03, 5.985, 22.799], [1.555, 9.274, 22.787], [0.768, 1.483, 22.717], [2.329, 4.872, 22.76], [5.922, 9.297, 24.335], [7.484, 0.379, 24.26], [5.086, 1.485, 24.26], [6.616, 4.798, 24.274], [8.29, 8.226, 24.411], [1.162, 11.488, 24.265], [0.337, 3.71, 24.237], [1.936, 7.089, 24.411], [3.553, 10.419, 24.32], [2.742, 2.667, 24.264], [4.258, 5.903, 24.359]]}, "structure_relaxed_in_r2scan": {"lattice_angstrom": [[8.672, 0.0, 0.0], [0.0, 12.264, 0.0], [-1.418, 3.35, 41.202]], "species": ["V", "V", "V", "V", "V", "V", "V", "V", "V", "V", "V", "Pd", "Pd", "Pd", "Pd", "Pd", "Pd", "Pd", "Pd", "Pd", "Pd", "Sb", "Pd", "Ga", "Sb", "Ga", "Ga", "Ga", "Pd", "Ga", "Pd", "Pd", "Pd", "Pd", "Pd", "Pd", "Pd", "Pd", "Pd", "Ga", "Ga", "Sb", "Sb", "Sb", "Ga", "Sb", "Pd", "Pd", "Sb", "Sb", "Sb", "Ga", "Ga", "Sb", "Ga", "Ga", "Sb", "Sb", "Sb", "Sb", "Ga", "Ga", "Ga", "Ga", "Sb", "Sb", "Sb", "Sb", "Ga", "Ga", "Ga", "Ga", "Sb", "Sb", "Sb", "Sb", "Ga", "Ga", "Ga", "Ga", "Sb", "Sb", "Sb", "Sb", "Ga", "Ga", "Ga", "Ga", "Sb", "Sb", "Sb", "Sb", "Ga", "Ga", "Ga", "Ga", "Sb", "Sb", "Sb", "Sb", "Ga", "Ga", "Ga", "Ga", "Ga", "Ga", "Sb", "Sb", "Sb", "Ga", "Ga", "Sb", "Sb", "Ga", "Sb", "Sb", "Ga", "Sb", "Pd", "Ga", "Ga", "Sb", "Pd", "Pd", "Ga", "Pd", "Pd", "Sb", "Ga", "Pd", "Pd", "Ga", "Pd", "Sb", "Sb", "Sb", "Ga", "Pd", "Pd", "Pd", "Ga", "Pd", "Sb", "Ga", "Pd", "Pd", "Pd", "Pd", "Pd", "Ga", "Pd", "Pd", "Pd", "Pd", "Ga", "Pd", "V", "V", "V", "V", "V", "V", "V", "V", "V", "V", "V", "Pd", "Pd", "Pd", "Pd", "Pd", "Pd", "Pd", "Pd", "Pd", "Pd", "Pd", "Pd", "Pd", "Pd", "Pd", "Pd", "Pd", "Pd", "Pd", "Pd", "Pd", "Pd", "V", "V", "V", "V", "V", "V", "V", "V", "V", "V", "V", "Pd", "Pd", "Pd", "Pd", "Pd", "Pd", "Pd", "Pd", "Pd", "Pd", "Pd", "Pd", "Pd", "Pd", "Pd", "Pd", "Pd", "Pd", "Pd", "Pd", "Pd", "Pd"], "cartesian_positions_angstrom": [[2.229, 10.405, -15.726], [4.472, 9.353, -15.746], [7.686, 3.666, -15.75], [1.329, 2.525, -15.674], [8.417, 11.521, -15.689], [7.062, 8.129, -15.666], [5.252, 4.881, -15.635], [3.764, 1.492, -15.556], [0.594, 7.062, -15.495], [2.996, 5.956, -15.465], [6.146, 0.363, -15.415], [1.622, 0.153, -14.17], [4.098, 11.5, -14.173], [2.676, 8.259, -14.185], [8.091, 1.625, -14.151], [5.777, 2.832, -14.168], [6.414, 10.204, -14.18], [0.317, 9.435, -14.188], [7.195, 5.735, -14.138], [3.233, 3.604, -14.092], [5.182, 7.506, -14.086], [0.854, 4.55, -13.914], [0.778, 6.841, -12.62], [4.597, 5.384, -13.046], [3.459, 1.371, -12.614], [8.173, 11.539, -12.961], [7.268, 8.136, -12.784], [4.386, 9.547, -12.644], [6.018, 0.647, -12.413], [1.628, 9.068, -12.036], [2.278, 11.433, -11.536], [7.854, 3.67, -11.936], [3.635, 7.316, -11.518], [4.981, 3.384, -11.58], [0.039, 1.068, -11.381], [2.174, 4.572, -11.425], [6.448, 10.379, -11.335], [6.35, 6.125, -11.386], [8.254, 8.25, -10.422], [6.69, 2.071, -10.347], [1.738, 2.433, -10.256], [4.281, 10.805, -9.793], [8.714, 5.544, -10.222], [0.036, 10.988, -9.945], [5.659, 8.25, -10.23], [4.204, 5.223, -9.902], [2.127, 9.335, -9.67], [4.079, 1.227, -9.984], [2.126, 7.747, -7.62], [6.491, 7.751, -7.647], [6.619, 1.594, -7.662], [0.065, 12.242, -7.581], [8.665, 6.184, -7.562], [2.192, 1.588, -7.674], [4.435, 12.355, -7.525], [4.313, 6.266, -7.429], [0.0, 10.731, -5.42], [0.0, 4.599, -5.42], [4.336, 10.731, -5.42], [4.336, 4.599, -5.42], [2.168, 3.066, -5.42], [2.168, 9.198, -5.42], [6.504, 3.066, -5.42], [6.504, 9.198, -5.42], [2.168, 1.533, -3.252], [2.168, 7.665, -3.252], [6.504, 1.533, -3.252], [6.504, 7.665, -3.252], [4.336, 6.132, -3.252], [4.336, 0.0, -3.252], [0.0, 6.132, -3.252], [0.0, 0.0, -3.252], [4.336, 4.599, -1.084], [4.336, 10.731, -1.084], [0.0, 4.599, -1.084], [0.0, 10.731, -1.084], [6.504, 9.198, -1.084], [6.504, 3.066, -1.084], [2.168, 9.198, -1.084], [2.168, 3.066, -1.084], [6.504, 7.665, 1.084], [6.504, 1.533, 1.084], [2.168, 7.665, 1.084], [2.168, 1.533, 1.084], [0.0, 0.0, 1.084], [0.0, 6.132, 1.084], [4.336, 0.0, 1.084], [4.336, 6.132, 1.084], [0.0, 10.731, 3.252], [0.0, 4.599, 3.252], [4.336, 10.731, 3.252], [4.336, 4.599, 3.252], [2.168, 3.066, 3.252], [2.168, 9.198, 3.252], [6.504, 3.066, 3.252], [6.504, 9.198, 3.252], [2.168, 1.533, 5.42], [2.168, 7.665, 5.42], [6.504, 1.533, 5.42], [6.504, 7.665, 5.42], [4.336, 6.132, 5.42], [4.336, 0.0, 5.42], [0.0, 6.132, 5.42], [0.0, 0.0, 5.42], [6.488, 3.103, 7.478], [2.131, 3.1, 7.547], [4.327, 4.619, 7.604], [0.039, 10.828, 7.608], [4.348, 10.681, 7.641], [6.595, 9.224, 7.617], [2.142, 9.158, 7.676], [8.638, 4.634, 7.704], [1.459, 6.977, 9.311], [4.355, 0.076, 9.729], [6.441, 1.666, 9.668], [2.178, 1.64, 9.738], [0.02, 12.226, 9.917], [7.421, 7.93, 9.914], [2.961, 8.941, 10.264], [4.588, 5.039, 10.268], [7.913, 4.474, 10.552], [0.669, 9.84, 11.195], [8.63, 2.097, 11.316], [2.692, 6.097, 11.477], [1.691, 3.85, 11.622], [5.876, 3.414, 11.635], [6.519, 6.225, 11.715], [4.559, 10.655, 11.712], [4.57, 7.845, 11.815], [6.859, 9.098, 12.398], [0.078, 11.827, 12.758], [4.583, 5.247, 13.108], [8.12, 4.242, 13.256], [3.198, 2.059, 13.243], [6.886, 1.526, 13.34], [0.559, 6.703, 13.362], [2.581, 11.558, 13.586], [1.135, 9.344, 13.834], [2.284, 4.653, 14.002], [5.453, 11.574, 14.01], [6.364, 7.098, 14.181], [0.656, 1.796, 14.329], [3.624, 8.345, 14.414], [7.652, 10.398, 14.531], [5.254, 3.324, 14.522], [4.379, 5.9, 15.679], [5.808, 9.24, 15.788], [1.09, 11.581, 15.708], [8.156, 7.99, 15.725], [0.47, 3.857, 15.695], [6.948, 5.062, 15.731], [7.333, 0.405, 15.798], [1.876, 6.921, 15.775], [3.52, 10.596, 15.8], [4.955, 1.218, 15.804], [2.808, 2.578, 15.848], [1.532, 9.292, 17.043], [7.048, 2.668, 17.074], [0.748, 1.49, 17.137], [4.811, 3.722, 17.15], [7.844, 10.368, 17.22], [3.89, 8.153, 17.226], [2.364, 4.85, 17.24], [5.457, 11.468, 17.296], [6.26, 7.06, 17.256], [3.066, 0.368, 17.337], [0.05, 5.921, 17.331], [1.964, 7.108, 18.514], [3.472, 10.344, 18.529], [1.122, 11.489, 18.469], [2.742, 2.619, 18.529], [4.317, 5.933, 18.474], [5.864, 9.262, 18.533], [5.113, 1.523, 18.47], [6.691, 4.829, 18.52], [8.257, 8.188, 18.496], [7.463, 0.392, 18.484], [0.362, 3.673, 18.47], [3.909, 8.148, 20.083], [5.474, 11.525, 20.019], [3.116, 0.362, 20.027], [4.713, 3.723, 20.038], [6.282, 7.048, 20.049], [7.841, 10.413, 20.04], [7.074, 2.597, 20.035], [-0.018, 5.948, 20.051], [1.532, 9.286, 20.076], [0.758, 1.464, 20.04], [2.341, 4.849, 20.024], [5.872, 9.287, 21.399], [7.458, 0.363, 21.39], [5.096, 1.484, 21.383], [6.681, 4.823, 21.397], [8.239, 8.18, 21.398], [1.151, 11.508, 21.404], [0.373, 3.707, 21.393], [1.941, 7.065, 21.42], [3.512, 10.399, 21.413], [2.726, 2.616, 21.38], [4.314, 5.94, 21.415], [3.908, 8.163, 22.795], [5.484, 11.517, 22.748], [3.123, 0.379, 22.755], [4.696, 3.708, 22.719], [6.275, 7.063, 22.773], [7.847, 10.39, 22.747], [7.07, 2.582, 22.737], [-0.036, 5.968, 22.776], [1.547, 9.269, 22.776], [0.778, 1.484, 22.761], [2.329, 4.854, 22.737], [5.888, 9.29, 24.298], [7.474, 0.367, 24.263], [5.094, 1.496, 24.284], [6.636, 4.785, 24.254], [8.269, 8.216, 24.344], [1.136, 11.467, 24.294], [0.368, 3.722, 24.263], [1.92, 7.048, 24.351], [3.523, 10.419, 24.326], [2.766, 2.68, 24.289], [4.273, 5.898, 24.314]]}}], "notes_on_the_results": {"notes": ["in all of its cells the two crystals have mixed, so the interface isn't abrupt: the barrier there is that of the mixed layer found, and not of the contact's own crystal and face, and the interface energy includes the heat of that reaction, as far as this thin cell and short search let it go", "the search could add or remove atoms at the chemical potentials given, as if from a reservoir, and the interface energy includes what that gained; had the two crystals been their only source, with pure elements left over, the same cells would give 0.19 J/m², or less if those elements reacted in turn", "the calculated gap is 0.2 to 0.4 eV narrower than the measured one"]}, "run_times": ["structure search with the learned potential PET-MAD, 2 runs (168 to 222 atoms): 1,039 to 1,188 s each on 16 vCPUs (AMD EPYC).", "r²SCAN relaxation in our DFT code (168 atoms): 547 s on 16 vCPUs (AMD EPYC).", "r²SCAN single point in our DFT code (168 atoms): 548 s on 60 vCPUs (AMD EPYC).", "r²SCAN relaxation in our DFT code (222 atoms): 600 s on 60 vCPUs (Intel Xeon).", "r²SCAN single point in our DFT code (222 atoms): 287 s on 60 vCPUs (Intel Xeon)."]}